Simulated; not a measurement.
{"formula": "MgNi3C", "space_group": "Pm-3m", "property": "relaxed structure and ground state", "method": {"name": "RPBE", "program": "dft", "in_general": "The crystal is relaxed with density functional theory in a plane-wave PAW code, using RPBE, a GGA functional, with spin. DFT starts from a learned potential's guess (PET-MAD or PET-OMat) where that lies near the starting structure, and from the starting structure too where the guess goes far. A few collinear magnetic orders are tried wherever a moment survives, and the relaxation keeps the starting symmetry unless such an order lowers it. All this is at 0 K, for perfectly ordered crystals, without zero-point energy, spin–orbit coupling, a Hubbard U or long-range dispersion forces."}, "values": {"volume_Å3_per_atom": 11.43, "density_g_per_cm3": 6.17, "formation_energy_eV_per_atom": -0.111, "band_gap_eV": 0.0, "magnetic_order": "none"}, "structure": {"cell": {"a": 3.851}, "sites": [["Mg", "1a", 0, 0, 0], ["Ni", "3c", 0, 0.5, 0.5], ["C", "1b", 0.5, 0.5, 0.5]], "relaxed_in": "RPBE", "starting_structure": "a calculated one from the Materials Project", "before_relaxation": {"space_group": "Pm-3m", "cell": {"a": 3.784}, "sites": [["Mg", "1a", 0, 0, 0], ["Ni", "3c", 0, 0.5, 0.5], ["C", "1b", 0.5, 0.5, 0.5]]}}, "notes_on_the_results": {"notes": ["Relaxed MgNi₃C: space group Pm-3m, 5 atoms in the primitive cell, 11.43 Å³ per atom, 6.17 g/cm³", "Neighbours: Mg has 12 Ni at 2.72 Å [cuboctahedron]. Ni has 2 C at 1.93 Å (180° apart), 4 Mg at 2.72 Å and 8 Ni at 2.72 Å. C has 6 Ni at 1.93 Å [CNi₆ octahedron]. The shortest Mg–Mg distance is 3.85 Å.", "Formation energy: −0.111 eV per atom, from hcp Mg (space group P6_3/mmc), ferromagnetic fcc Ni (space group Fm-3m) and graphite (space group P6_3/mmc).", "Magnetism: no moments. No lower state came from starting with parallel or opposed spins.", "Band gap (RPBE): none, so it is a metal. The density of states at the Fermi level, averaged over about 0.1 eV, is 1.11 per eV per atom."]}, "run_times": {"this_calculation": ["RPBE single point, 12 runs: from 3 s (5 atoms, 9×9×9 k-mesh, light settings) to 12 s (10 atoms, 432 k-points, spin-polarised, light settings) on 4 vCPUs (AMD EPYC), summing to 70 s.", "RPBE relaxation (5 atoms, 686 k-points, 6 steps): 5 s on 4 vCPUs (AMD EPYC).", "RPBE single point with band energies (5 atoms, 686 k-points, bands at 140 k-points): 5 s on 4 vCPUs (AMD EPYC).", "Together these used 5.3 vCPU-minutes."]}}